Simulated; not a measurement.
{"formula": "La2RhIn3", "space_group": "Pmm2", "property": "orbital make-up of the electronic states", "method": {"name": "r²SCAN, with Löwdin's projections of the states", "program": "our DFT code", "known_error": "In our tests on 61 crystals, our DFT code and VASP agreed within 0.05 eV on a centre and 1 point on a share nine times in ten, but another choice of orbitals often changes a share by 10 to 60% of itself, and typically moves a centre by 0.1 eV, or by 0.3 for an early metal's d and 0.7 for a metal's p."}, "notes": ["Our DFT code projects the states on free atoms' orbitals, made orthogonal by Löwdin's method, and our own script averages over energy, so counts and shares are approximate.", "A shell's centre is the mean energy of the middle 80% of its filled states, over all its element's atoms, and its marks are the means around their 10% and 90% points. Its count includes its share of the bonds, so a formally empty shell has one too.", "Energies are from the Fermi level, and states are counted down to −12 eV, or −17 for La 5d, In 5s and In 5p. A shell may have gaps between its marks, so its centre is a mean and needn't be a level. Weight in a distant band can pull a mark far out, and the centre too.", "Densities of states are of both spins, and are converged to about 5%, except beside narrow peaks and in dips. Those at the Fermi level are averaged over about 0.1 eV, so beside a steep edge they take in its tail.", "The rest of the states lies in shells that aren't named, such as most elements' outer s, or in no orbital, as between the atoms. Most metals' empty p shells aren't projected on, so their neighbours' counts and shares take in part of that weight.", "The d shell of La is wide enough to take in part of the neighbours' states, so its weight in the filled states and at the Fermi level can be too high.", "The f shell of La is empty in the free atom, so its count is mixed in from other states, and its weight in the filled states and at the Fermi level depends much on the projection.", "These states are calculated without spin–orbit coupling, which would split In 5p."], "structure": {"cell": {"a": 3.936, "b": 4.89, "c": 8.398}, "sites": [["La", "1a", 0, 0, 0], ["La", "1b", 0, 0.5, 0.4312], ["Rh", "1c", 0.5, 0, 0.2715], ["In", "1c", 0.5, 0, 0.6024], ["In", "1d", 0.5, 0.5, 0.1268], ["In", "1d", 0.5, 0.5, 0.785]], "relaxed_in": "r²SCAN", "starting_structure": "a calculated one from the Alexandria database"}, "values": {"filled_shells": {"La 5d": {"electrons_per_atom": 2.1, "centre_eV": -2.02, "lower_mark_eV": -5.6, "upper_mark_eV": -0.3}, "La 4f": {"electrons_per_atom": 0.2, "centre_eV": -1.27, "lower_mark_eV": -3.3, "upper_mark_eV": -0.2}, "Rh 4d": {"electrons_per_atom": 8.4, "centre_eV": -1.93, "lower_mark_eV": -2.8, "upper_mark_eV": -0.9}, "In 5s": {"electrons_per_atom": 1.1, "centre_eV": -5.71, "lower_mark_eV": -7.3, "upper_mark_eV": -2.6}, "In 5p": {"electrons_per_atom": 2.0, "centre_eV": -2.07, "lower_mark_eV": -5.5, "upper_mark_eV": -0.4}}, "states_at_the_fermi_level_per_eV_per_atom": 0.7, "mean_states_per_eV_per_atom_in_ranges_from_the_fermi_level": {"−1.5 to 0 eV": 0.77, "−0.3 to 0 eV": 0.7, "0 to 0.3 eV": 0.58, "0 to 1.5 eV": 0.58}, "shares_at_the_fermi_level_percent": {"In 5p": 41, "La 5d": 34, "Rh 4d": 13, "La 4f": 5, "In 5s": 2, "the rest": 5}, "states_at_the_fermi_level_per_eV_per_atom_of_its_element": {"La 5d": 0.72, "La 4f": 0.11, "Rh 4d": 0.55, "In 5s": 0.025, "In 5p": 0.57}}, "ground_state": {"method": "r²SCAN", "program": "our DFT code", "energy_above_hull_meV_per_atom": 83, "magnetic_order": "none"}, "notes_on_the_results": {"notes": ["Within 1.5 eV of the Fermi level the density of states, per eV and atom and averaged over about 0.1 eV, is highest (0.96) at −0.90 eV. It stays above half of that from −2.93 to +1.03 eV, which reaches beyond those 1.5 eV. Within 1.5 eV of the Fermi level it is lowest (0.47) at +1.05 eV."]}, "run_times": {"this_property": ["Our DFT code, r²SCAN single point with density of states (6 atoms, 315 k-points, 1,904-point k-mesh for the density of states): 27 s on 16 vCPUs (AMD EPYC)."]}}